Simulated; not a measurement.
{"formula": "RbTaB2O6", "space_group": "Pmn2_1", "property": "relaxed structure and formation energy", "method": {"name": "r²SCAN", "program": "dft", "known_error": "On oxides and halides in our tests, it missed measured formation enthalpies by 0.07 eV per atom and volumes by 1% on average. Its competing phases and elements may have used any of our builds. Put on one zero, their energies agreed within 0.13 meV per atom in nine of ten, but about one magnetic run in fifty ended in another state."}, "notes": ["The values with spin–orbit coupling rest on a further run, with no atom moved. All the others leave it out.", "The hull is built from a list of measured and predicted phases of these elements, in the same method. Most of those were relaxed by a learned potential and then loosely by DFT, which in a few left the potential's cell as it was.", "In our tests the cohesive energies of 22 transition metals missed by 0.4 eV per atom on average, and a compound carries its elements' errors in proportion.", "A label such as O1 counts that element's sites, in the structure's order.", "The formation energy is relative to bcc Rb, bcc Ta, α-rhombohedral B and O₂ molecules.", "Our list of phases has no other structure of this formula, so none was compared.", "The relaxed crystal is itself among the listed phases, one from the Materials Project.", "In a wide-gap oxide of Ti, V, Nb, Ta, Mo or W, the gap in r²SCAN is typically 0 to 15% below the measured edge of absorption, by our tests."], "values": {"formation_energy_eV_per_atom": -2.782, "energy_above_hull_meV_per_atom": 0, "cohesive_energy_eV_per_atom": 6.59, "band_gap_eV": 4.13, "gap_is_direct": false, "least_direct_gap_eV": 4.37, "density_g_per_cm3": 4.56, "volume_Å3_per_atom": 13.98, "magnetic_order": "none", "formation_energy_with_spin_orbit_eV_per_atom": -2.78, "band_gap_with_spin_orbit_eV": 4.08, "least_direct_gap_with_spin_orbit_eV": 4.31, "dimensions_of_bonding": 3, "is_polar": true, "nearest_neighbours_Å": {"B–O": 1.35, "Ta–O": 1.85, "Rb–O": 2.99}, "neighbours": {"Rb": "8 O at 2.99 to 3.27 Å [2 more O at 3.69 Å]", "Ta": "6 O at 1.85 to 2.05 Å [TaO₆ octahedron, uneven bonds, angles 85 to 94°]", "B": "3 O (2 at 1.35 and 1 at 1.40 Å)", "O1": "2 B at 1.40 Å (124° apart) and 2 Rb at 3.09 and 3.10 Å", "O2": "2 Ta at 1.85 and 2.05 Å (180° apart)", "O3": "1 B at 1.35 Å, 1 Ta at 2.02 Å (B–O–Ta 131°) and 2 Rb at 2.99 and 3.27 Å", "O4": "1 B at 1.35 Å, 1 Ta at 1.96 Å (B–O–Ta 162°) and 1 Rb at 3.11 Å"}, "shortest_distances_of_other_pairs_Å": {"Rb–B": 3.5, "Rb–Rb": 3.91, "Ta–Ta": 3.91, "Rb–Ta": 3.96}, "lowest_mixture_of_other_formulas": [{"formula": "Rb3Ta3O6(BO3)2", "space_group": "P-62m", "share_of_atoms": 0.452, "formation_energy_eV_per_atom": -2.85, "structure_is_from": "OQMD"}, {"formula": "Rb5B19O31", "space_group": "C2/c", "share_of_atoms": 0.355, "formation_energy_eV_per_atom": -2.592, "structure_is_from": "the Materials Project"}, {"formula": "TaBO4", "space_group": "I4_1/amd", "share_of_atoms": 0.194, "formation_energy_eV_per_atom": -2.931, "structure_is_from": "the Materials Project"}], "energy_above_that_mixture_meV_per_atom": -8}, "structure": {"cell": {"a": 7.492, "b": 3.905, "c": 9.556}, "sites": [["Rb", "2a", 0, 0.0475, 0], ["Ta", "2a", 0, 0.3527, 0.3947], ["B", "4b", 0.1652, 0.5158, 0.682], ["O", "2a", 0, 0.545, 0.7492], ["O", "2a", 0, 0.8788, 0.3956], ["O", "4b", 0.1813, 0.3945, 0.55], ["O", "4b", 0.1906, 0.3779, 0.2553]], "relaxed_in": "r²SCAN", "before_relaxation": {"source": "a calculated one from the Materials Project", "space_group": "Pmn2_1", "cell": {"a": 7.578, "b": 3.938, "c": 9.872}, "sites": [["Rb", "2a", 0, 0.0656, 0], ["Ta", "2a", 0, 0.4074, 0.3941], ["B", "4b", 0.1644, 0.5102, 0.6815], ["O", "2a", 0, 0.532, 0.7474], ["O", "2a", 0, 0.9313, 0.3938], ["O", "4b", 0.1799, 0.442, 0.5467], ["O", "4b", 0.1896, 0.4352, 0.2586]]}}, "notes_on_the_results": {"notes": ["DFT reaches this structure both by itself and after a learned potential has taken the relaxation's first steps. No distortion of lower symmetry was looked for, except any that an order of spins or orbitals brings, so the crystal may be unstable against one.", "Through its 6 O, Ta shares corners with 2 Ta (Ta–O–Ta 180°) and 4 B. Through its 3 O, B shares corners with 2 Ta and 1 B (B–O–B 124°). That count leaves out Rb.", "No moments survive from a start with parallel spins.", "The band gap is indirect, from the zone-boundary point k = (0, 0.5, 0) to Γ. The least direct gap lies at Γ. Here k is in the reciprocal axes of the conventional cell."]}, "run_times": {"relaxation_and_ground_state": ["The learned potential PET-MAD, first guess at the structure, which DFT may not use (20 atoms): 10 s on 4 vCPUs (AMD EPYC).", "r²SCAN single point, 4 runs (20 atoms): from 14 s (24 k-points) to 38 s (36 k-points, spin-polarised) on 4 vCPUs, summing to 1.7 min.", "r²SCAN relaxation, 2 runs (20 atoms): 15 s (24 k-points, 8 steps) and 33 s (36 k-points, 6 steps) on 4 vCPUs.", "r²SCAN single point with band energies, 2 runs (20 atoms, 36 k-points): 21 s (bands at 64 k-points) and 24 s (bands at 22 k-points) on 4 vCPUs.", "r²SCAN+SOC single point with band energies (20 atoms, 24 k-points, bands at 13 k-points): 15 s on 16 vCPUs (AMD EPYC).", "Together these used 18 vCPU-minutes."]}}